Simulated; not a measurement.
{"formula": "TiNb3Ga2", "space_group": "Cmmm", "property": "electric field gradients and quadrupole couplings", "method": {"name": "r²SCAN", "program": "dft", "known_error": "In our tests on 74 crystals, 83 quadrupole couplings of various elements lay typically 10% from the measured ones, and within 25% four times in five, though small ones can be far off."}, "notes": ["The gradients are for atoms at rest. Vzz is the tensor's principal value of largest size. A coupling is the size of eQVzz/h, for the isotope's tabulated quadrupole moment Q (Stone, IAEA, INDC(NDS)-0833, 2021). A site's number counts its element's sites in the structure's order."], "caution": "Some of these results are doubtful; see the notes after them.", "structure": {"cell": {"a": 3.759, "b": 13.211, "c": 4.025}, "sites": [["Ti", "2a", 0, 0, 0], ["Nb", "2c", 0.5, 0, 0.5], ["Nb", "4j", 0, 0.17, 0.5], ["Ga", "4i", 0, 0.341, 0]], "relaxed_in": "r²SCAN", "starting_structure": "a calculated one from the Alexandria database"}, "values": {"sites": {"Ti": {"Vzz_1e21_V_per_m2": 2.73, "asymmetry": 0.17, "isotope": "49Ti", "quadrupole_coupling_size_MHz": 16.3, "highest_NQR_line_MHz": 3.48}, "Nb1": {"Vzz_1e21_V_per_m2": 6.11, "asymmetry": 0.26, "isotope": "93Nb", "quadrupole_coupling_size_MHz": 47.3, "highest_NQR_line_MHz": 7.83}, "Nb2": {"Vzz_1e21_V_per_m2": 6.12, "asymmetry": 0.81, "isotope": "93Nb", "quadrupole_coupling_size_MHz": 47.4, "highest_NQR_line_MHz": 7.46}, "Ga": {"Vzz_1e21_V_per_m2": -4.42, "asymmetry": 0.73, "Vzz_axis": "along c", "isotope": "69Ga", "quadrupole_coupling_size_MHz": 18.3, "highest_NQR_line_MHz": 9.91}}}, "ground_state": {"method": "r²SCAN", "program": "dft", "energy_above_hull_meV_per_atom": 113, "magnetic_order": "none"}, "notes_on_the_results": {"notes": ["By Löwdin's projections, Ga's p orbital along the axis of Vzz holds 0.88 electrons, and the two across it 0.79 each on average. These counts move charge from anions to cations, so they compare only between sites with like neighbours, and to about 0.03 electron. In our tests an imbalance of under 0.2 electron followed the gradient poorly.", "At Ti, Nb1 and Nb2, a coarser mesh of k-points may change the gradient by up to a quarter, or by 0.04 × 10²¹ V/m² where it is small.", "Where the asymmetry is near 1, Vzz's sign and axis say little."]}, "run_times": {"this_property": ["r²SCAN single point with electric field gradients (6 atoms, 3,840 k-points): 15 s on 16 vCPUs (AMD EPYC).", "r²SCAN single point with electric field gradients (6 atoms, 1,944 k-points): 40 s on 4 vCPUs (Intel Xeon).", "r²SCAN single point (6 atoms, 900 k-points): 28 s on 4 vCPUs (Intel Xeon).", "Together these used 8.5 vCPU-minutes."]}}